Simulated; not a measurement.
{"property": "adsorption energy beyond DFT", "adsorbate": "AlMe3", "adsorbate_name": "trimethylaluminium", "adsorbate_formula": "C3H9Al", "surface": "bare Cu(100)", "series": ["Adsorption of the methylaluminium chlorides on bare Cu(100), changing the number of Cl", "Adsorption of compounds of Al on bare Cu(100), changing the ligands", "Adsorption of AlMe3 on bare Cu, changing the face"], "definition": "The energy of the slab with one adsorbate, less those of the relaxed clean slab and the free adsorbate, so that a negative one means binding. It has no zero-point, thermal or spin–orbit term.", "slab": "The slab was cut from the bulk crystal, with 4 atomic layers. The lowest 2 are held at the bulk's places. Its cell has 64 Cu, and one adsorbate on one side, which is 0.99 per nm².", "structures": "A value beyond DFT is from single points on r²SCAN+rVV10's lattice and structures, and not at its own minimum. The structure with the adsorbate is the lowest found in which it stays whole, from poses that learned potentials proposed. Its Al is bonded to 4 Cu of the surface; 2 of its C are each bonded to 1 Cu of the surface.", "methods": {"RPA": "Exact exchange and the RPA's correlation on PBEsol's orbitals, with PAW, cutoffs of 570 eV for the orbitals and 200 eV for the response, and the DFT code's own corrections for that cutoff and for the mesh. It takes the whole slab, without spin, in a cell 22 Å high, with a shifted 2×2 mesh, and the free adsorbate in a box. The slab has Fermi–Dirac smearing of 0.1 eV.", "the functionals": "Plane-wave PAW DFT, with a dipole correction and Gaussian smearing of 0.2 eV, extrapolated to none. r²SCAN+rVV10 relaxed the slabs at a cutoff of 570 eV with a shifted 2×2 mesh, and their energies are single points with a shifted 4×4 mesh. rev-vdW-DF2 and vdW-DF2 each relaxed the lowest structure and its references again, with no search of its own (so a looser form may be lower in it) and with the slab scaled to its own lattice, at 510 eV (570 for vdW-DF2). The free adsorbate is in a box, at Γ with 0.01 eV of smearing, relaxed from a conformer that the learned potential OrbMol chose. The DFT code's cutoffs are the middle of a smooth edge, and its single points have its search for lower electronic states. The slab's runs have no spin."}, "known_errors": {"beyond DFT": "This sort of face and adsorbate is unchecked against measurements. Against 16 measured energies of NH₃ and small organic molecules on Cu, Ag, Au and Pt, RPA erred by 0.12 eV (18%) on average, and missed our marks for changes between like cases; r²SCAN+rVV10 erred by 0.22 eV (31%) in the same cases. In tests of convergence alone, a finer mesh or a higher response cutoff moved the RPA by 0.01 eV (1%) on average.", "the functionals": "Against 16 measured energies of NH₃ and small organic molecules on Cu, Ag, Au and Pt, r²SCAN+rVV10 failed our check. It missed them by 0.22 eV on average (31% of their mean), always binding too strongly, and changes between like cases by 0.22 eV (42%). The other methods' errors in the energies were 11% in rev-vdW-DF2, 34% in vdW-DF2 and 55% in RPBE (4 cases). None of those adsorbates had Al. Against the RPA on its own structures, on Cu, Ru, Mo and TiN, r²SCAN+rVV10 bound molecules more strongly by 0.42 eV on average (44%, in 38 cases), and atoms and radicals by 0.45 eV (12%, in 17). rev-vdW-DF2 did so by 21% and 13%. In 70 random cases, two searches that were at least as thorough as this one differed by over 0.05 eV in five (by up to 1.2 eV, or about 50%), and in a sixth only one of them found a minimum with the molecule whole. So a lower structure is missed in a few per cent or more. In 25 cases, 1.3 to 2 times the area moved the energy by 0.02 eV on average (1%), and 0.19 at most. On ten metallic faces two more held layers moved CO's and O's energies by 0.06 eV on average (2%), and by 0.13 at most."}, "notes": ["The energies count from a single molecule, but its vapour can be largely dimers or larger clusters, from which it would bind less strongly."], "adsorption_energy_eV": {"RPA": -0.67, "r²SCAN+rVV10": -1.4, "rev-vdW-DF2": -0.99, "vdW-DF2": -0.46}, "agreement": "All the methods agree on the sign.", "structure": {"about": "In Å, from the slab's nearest atom, with z along the outward normal.", "cell_ang": [[10.07, 0.0, 0.0], [0.0, 10.07, 0.0], [0.0, 0.0, 26.0]], "adsorbate": ["Al -1.17 1.31 1.81", "C -0.07 -0.36 2.24", "H 0.39 0.09 3.13", "H 0.77 -0.91 1.79", "H -0.79 -1.11 2.57", "C -2.75 1.35 2.98", "H -2.42 1.35 4.03", "H -3.40 0.48 2.84", "H -3.36 2.24 2.83", "C -0.02 2.96 2.23", "H -0.71 3.74 2.55", "H 0.40 2.48 3.13", "H 0.86 3.47 1.80"], "nearest_atoms_of_the_slab": ["Cu 0.00 0.00 0.00", "Cu 0.00 2.60 0.00", "Cu 0.01 -2.52 -0.21", "Cu -2.53 2.54 -0.19", "Cu -2.53 0.06 -0.19", "Cu 0.01 5.12 -0.21", "Cu 2.57 2.56 -0.19", "Cu 2.56 0.04 -0.19", "Cu 2.53 5.08 -0.20", "Cu 2.53 -2.48 -0.20", "Cu -5.02 2.56 -0.19", "Cu -5.03 0.04 -0.19", "Cu -2.51 -2.48 -0.19", "Cu -2.51 5.08 -0.19", "Cu -1.21 1.30 -1.87", "Cu 1.25 -1.19 -1.89", "Cu 1.25 3.79 -1.89"]}, "run_times": ["the RPA on PBEsol's orbitals, in the DFT code (77 atoms): 169 s on one H100.", "the RPA on PBEsol's orbitals, in the DFT code (64 atoms): 145 s on one H200.", "the RPA on PBEsol's orbitals, for the free adsorbate, in the DFT code (13 atoms): 27 s on one H100."]}